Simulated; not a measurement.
{"formula": "RbZn4As3", "space_group": "P4/mmm", "property": "lattice thermal conductivity", "of": {"temperature_K": 300}, "method": {"name": "the phonons' Boltzmann equation with three-phonon, four-phonon and isotope scattering, and wave-like tunnelling between branches, on forces from r²SCAN", "program": "The DFT code, phono3py 4.13 and FourPhonon 1.3, with our own scripts for the force constants", "known_error": "In our test of r²SCAN near 300 K on 7 crystals with such strongly damped phonons, it was typically a factor of 1.4 from the measured value, and mostly too low."}, "notes": ["The conductivity is a mean over directions, for the perfect lattice as it is at 0 K, whether or not that survives to this temperature.", "The force constants were fitted to the forces in 90 randomly displaced supercells, without the long-range forces of Born charges, for which the crystal's gap in r²SCAN is too narrow.", "The strongest bonds set the cubic forces' share, which says little of a loosely held atom.", "The carriers' medians are weighted by the heat that each mode carries, and that of the free path needn't be the product of the other two. These medians follow whichever modes still carry the heat, so more scattering can raise them.", "The carriers' speed along a direction is only its part that way, and the figures that name no direction are of the mean.", "Branches are counted from the lowest at each wavevector.", "The phonons' mesh has 1,125 wavevectors, and a listed mode's share of the heat is that of all its equivalent wavevectors together. The modes nearest Γ also stand for the longer waves that the mesh misses, so their shares, and those of the lowest frequencies, depend on the mesh. The four-phonon rates are sampled at random, so the lifetime and share of a mode that is scattered mostly that way can be far off.", "Tunnelling between branches is in the conductivity, and is left out of the shares of the heat and of the medians.", "An element's sites are numbered in the order in which the structure lists them.", "Wavevectors q are in the reciprocal axes of the conventional cell."], "caution": "Some of these results are doubtful; see the notes after them.", "structure": {"cell": {"a": 4.147, "c": 10.429}, "sites": [["Rb", "1a", 0, 0, 0], ["Zn", "4i", 0, 0.5, 0.3426], ["As", "1b", 0, 0, 0.5], ["As", "2h", 0.5, 0.5, 0.2109]], "relaxed_in": "r²SCAN", "starting_structure": "a measured one from the Crystallography Open Database"}, "values": {"conductivity_W_per_m_K": 1.5, "conductivity_by_axis_W_per_m_K": {"a": 2.0, "b": 2.0, "c": 0.55}, "isotopically_pure_conductivity_W_per_m_K": 1.5, "conductivity_in_100_nm_grains_W_per_m_K": 1.3, "conductivity_by_axis_within_one_100_nm_grain_W_per_m_K": {"a": 1.7, "b": 1.7, "c": 0.45}, "frequency_below_which_heat_is_carried_in_100_nm_grains_cm-1": {"50%": 47, "90%": 106}, "percent_of_heat_by_the_lowest_three_branches_in_100_nm_grains": 53, "lattice_thermal_diffusivity_mm2_per_s": 0.85, "isochoric_heat_capacity_MJ_per_m3_K": 1.78, "heat_carriers": {"median_free_path_nm": 9.7, "median_speed_km_per_s": 1.8, "median_lifetime_ps": 6.1, "percent_of_heat_capacity_that_carries_half_the_heat": 2.1}, "heat_carriers_along_the_best_direction": {"median_speed_km_per_s": 1.5, "median_lifetime_ps": 5.3, "percent_of_heat_capacity_that_carries_half_the_heat": 1.6}, "heat_carriers_along_the_worst_direction": {"median_speed_km_per_s": 1.1, "median_lifetime_ps": 13, "percent_of_heat_capacity_that_carries_half_the_heat": 0.21}, "frequency_below_which_heat_is_carried_cm-1": {"50%": 44, "90%": 95}, "percent_of_heat_by_frequency_cm-1": {"0 to 20": 12, "20 to 40": 32, "40 to 60": 27, "60 to 80": 15, "80 to 100": 5, "100 to 120": 3, "120 to 140": 3, "over 140": 4}, "percent_of_heat_by_branch": {"1": 13, "2": 25, "3": 22, "4": 7, "5": 6, "6": 5, "7 to 24": 23}, "modes_that_carry_the_most_heat": [{"branch": 3, "at": "q = (1/15, 0, 0)", "equivalent_wavevectors": 4, "frequency_cm-1": 22, "speed_km_per_s": 4.0, "lifetime_ps": 40, "percent_of_heat": 6.7}, {"branch": 2, "at": "q = (1/15, 0, 1/5)", "equivalent_wavevectors": 8, "frequency_cm-1": 17, "speed_km_per_s": 1.9, "lifetime_ps": 41, "percent_of_heat": 3.0}, {"branch": 3, "at": "q = (1/15, 0, 1/5)", "equivalent_wavevectors": 8, "frequency_cm-1": 27, "speed_km_per_s": 3.2, "lifetime_ps": 12, "percent_of_heat": 2.6}, {"branch": 2, "at": "q = (1/15, 1/15, 0)", "equivalent_wavevectors": 4, "frequency_cm-1": 19, "speed_km_per_s": 2.4, "lifetime_ps": 39, "percent_of_heat": 2.1}, {"branch": 2, "at": "q = (1/15, 0, 0)", "equivalent_wavevectors": 4, "frequency_cm-1": 10, "speed_km_per_s": 1.8, "lifetime_ps": 65, "percent_of_heat": 2.1}, {"branch": 3, "at": "q = (1/15, 1/15, 0)", "equivalent_wavevectors": 4, "frequency_cm-1": 28, "speed_km_per_s": 3.6, "lifetime_ps": 17, "percent_of_heat": 1.9}, {"branch": 2, "at": "q = (2/15, 1/15, 1/5)", "equivalent_wavevectors": 16, "frequency_cm-1": 28, "speed_km_per_s": 2.3, "lifetime_ps": 12, "percent_of_heat": 1.7}, {"branch": 3, "at": "q = (2/15, 1/15, 0)", "equivalent_wavevectors": 8, "frequency_cm-1": 45, "speed_km_per_s": 3.4, "lifetime_ps": 8.7, "percent_of_heat": 1.4}], "heat_capacity_weighted_anharmonic_linewidth_percent_of_frequency": 6.4, "cubic_forces_at_classical_thermal_displacements_percent_of_harmonic": 27, "four_phonon_percent_of_heat_carrying_phonons_scattering": 17, "tunnelling_percent_of_conductivity": 11}, "measured": ["The measured thermal conductivity of the lattice is 1.61 W/(m K), at 312 K, by the laser-flash method, on a polycrystal (Ono et al., ACS Omega, 2023).", "Defects scatter too, so a real sample's value tends to lie below a perfect crystal's.", "Measured on RbZn4As3 (P4/mmm): thermal conductivity 1.67 W/(m K) (polycrystal, doped, 313 K, laser flash).", "Measured on RbZn4As3 (P4/mmm): thermal conductivity 1.61 W/(m K) (polycrystal, doped, 97% dense, 312 K, less the electrons' part, laser flash)."], "ground_state": {"method": "r²SCAN", "program": "dft", "energy_above_hull_meV_per_atom": 0, "magnetic_order": "none"}, "notes_on_the_results": {"notes": ["The conductivity would be 22% higher without four-phonon scattering, and 2% lower in the relaxation-time approximation.", "Our own correction for the longest sound waves, which phono3py's mesh samples poorly, gives 8% of the conductivity.", "The grains' walls are taken to scatter every phonon. The conductivity in grains includes 0.17 W/(m K) of tunnelling, which was calculated again with the walls' scattering added to the modes' widths. The values by axis within one grain include tunnelling.", "Tunnelling isn't calculated again for the mean values without four-phonon scattering and with one isotope of each element, but is held at 0.17 W/(m K).", "By the fitted force constants, the lowest optical mode at Γ is 38 cm⁻¹, moving the atoms mostly perpendicular to c, with 48% of its kinetic energy on As (34% on As1 and 14% on As2), 35% on Zn and 17% on Rb; and the lowest mode of the waves that double the cell, at Z, is 19 cm⁻¹, moving the atoms mostly perpendicular to c, with 57% of its kinetic energy on Zn and 43% on As (26% on As1 and 16% on As2). Under 40 cm⁻¹ the fit can be off by tens of cm⁻¹, and can hide a weak instability. A mode can be low because its atoms are heavy, so these shares needn't show which atom is held most loosely.", "At 300 K its phonons are strongly damped. Heat then also shifts their frequencies, which is left out, and can change the value by a third or more.", "A separate calculation of its harmonic spectrum, by frozen waves, found no imaginary mode at its own wavevectors.", "The remaining notes are on the crystal's structure and ground state.", "Learned potentials relaxed some other structures of this formula and put them higher, and DFT didn't calculate them, so one may still be lower.", "In r²SCAN, a gap as narrow as this crystal's is often half the real one, or less."]}, "run_times": {"this_property": ["Drawing of randomly displaced supercells: 1 s on 4 vCPUs (Intel Xeon).", "r²SCAN single point, 42 runs: from 29 s (24 atoms, 45 k-points) to 3.2 min (40 atoms, 36 k-points) on 4 vCPUs, summing to 50 min.", "r²SCAN single point, 48 runs: from 11 s (24 atoms, 45 k-points) to 81 s (32 atoms, 3×3×3 k-mesh) on 16 vCPUs, summing to 21 min.", "r²SCAN single point, 4 runs: from 3 s (40 atoms, 30 k-points) to 4 s (32 atoms, 45 k-points) on one H100 GPU, summing to 14 s.", "phono3py and FourPhonon, phonon Boltzmann transport with three-phonon scattering and randomly sampled four-phonon processes, after a fit of force constants to given forces (8 atoms, 1,125 three-phonon q-points): 2.5 min on 16 vCPUs (AMD EPYC).", "Together these used 9.6 vCPU-hours and 14 s of an H100."]}}